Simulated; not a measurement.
{"formula": "Ba2YbTaO6", "space_group": "Fm-3m", "property": "relaxed structure and ground state", "method": {"name": "r²SCAN+D3", "program": "dft", "in_general": "The crystal is relaxed with density functional theory in a plane-wave PAW code, using r²SCAN+D3, with spin. That is r²SCAN, a meta-GGA functional, with the D3(BJ) correction for dispersion forces. DFT starts from a learned potential's guess (PET-MAD or PET-OMat) where that lies near the starting structure, and from the starting structure too where the guess goes far. A few collinear magnetic orders are tried wherever a moment survives, and the relaxation keeps the starting symmetry unless such an order lowers it. All this is at 0 K, for perfectly ordered crystals, without zero-point energy, spin–orbit coupling or a Hubbard U. D3 adds an attraction between pairs of atoms, whose strength goes by their elements and their numbers of neighbours. It is used with Becke–Johnson damping and without its three-body term. D4 has one, but its pair terms differ too, since they depend on charges and have other fitted numbers. In the binding between layers, chains or molecules, that difference outweighed the triples in about half of 38 crystals that we compared. For some elements the pairs' strength can change abruptly with the number of neighbours, which put steps of up to 75 meV per atom in the energies of their measured crystals as we scaled the cells. Such steps turned up with Cr, Mn, Fe, Co, Ni, Ge, Mo, Tc, Ru, Pd, In, Sn, W, Re, Tl and Pb, though seldom with some of them.", "caveats": ["r²SCAN binds trivalent Yb too weakly, by about 0.6 eV for each Yb atom beyond its usual error, and divalent YbCl₂ by 0.4, in our tests against measurement. It also puts Yb's filled 4f levels too high, which narrows the gap of a compound of divalent Yb or closes it."]}, "notes": ["r²SCAN binds trivalent Yb too weakly, by about 0.6 eV for each Yb atom beyond its usual error, and divalent YbCl₂ by 0.4, in our tests against measurement. It also puts Yb's filled 4f levels too high, which narrows the gap of a compound of divalent Yb or closes it."], "caution": "Some of these results are doubtful; see the notes after them.", "structure": {"cell": {"a": 8.376}, "sites": [["Ba", "8c", 0.25, 0.25, 0.25], ["Yb", "4a", 0, 0, 0], ["Ta", "4b", 0.5, 0.5, 0.5], ["O", "24e", 0.2624, 0, 0]], "relaxed_in": "r²SCAN+D3", "starting_structure": "a measured one from the Crystallography Open Database", "before_relaxation": {"space_group": "Fm-3m", "cell": {"a": 8.39}, "sites": [["Ba", "8c", 0.25, 0.25, 0.25], ["Yb", "4a", 0, 0, 0], ["Ta", "4b", 0.5, 0.5, 0.5], ["O", "24e", 0.263, 0, 0]]}}, "values": {"volume_Å3_per_atom": 14.69, "density_g_per_cm3": 8.19, "formation_energy_eV_per_atom": -3.432, "band_gap_eV": 0.89, "least_direct_gap_eV": 1.06, "magnetic_order": "ferromagnetic", "net_spin_moment_μB_per_formula_unit": 1.0, "largest_atomic_spin_moment_μB": 0.94}, "measured": ["Measured at an unlisted temperature: a = 8.390 Å (Taira and Hinatsu, Journal of Solid State Chemistry 150, 31, 2000; COD 1522005). The relaxed volume is 0.5% smaller. In the measured cell, the relaxed fractional coordinates put every atom within 0.01 Å of its measured place."], "notes_on_the_results": {"notes": ["Relaxed Ba₂YbTaO₆: space group Fm-3m, 10 atoms in the primitive cell, 14.69 Å³ per atom, 8.19 g/cm³", "Neighbours: Ba has 12 O at 2.96 Å [BaO₁₂ cuboctahedron]. Yb has 6 O at 2.20 Å [YbO₆ octahedron]. Ta has 6 O at 1.99 Å [TaO₆ octahedron]. O has 1 Ta at 1.99 Å, 1 Yb at 2.20 Å and 4 Ba at 2.96 Å. The shortest Ba–Yb distance is 3.63 Å and Ba–Ta 3.63 Å.", "Formation energy: −3.432 eV per atom, from bcc Ba (space group Im-3m), fcc Yb (space group Fm-3m), bcc Ta (space group Im-3m) and O₂ molecules.", "Magnetism: undecided, since the lowest states are too close to rank with confidence. One has opposed spins and no net moment, and the results here are for another, which is ferromagnetic, with a net moment of 1.00 μB per formula unit (μ₀M = 0.079 T). The moments within atomic spheres, whose radii are about 0.4 of each atom's shortest bond and so grow with it, are Yb 0.94 μB.", "This is the lowest state found from 11 collinear starts. On one structure close to the final one, rougher runs with fewer k-points give the states these energies in meV per Yb, by the share of Yb–Yb pairs that are opposed: parallel, 0; 2/3 at 5.92 Å, +1.8; half at 5.92 Å, +2.6. With each relaxed and with the full k-points, the best other state lies within 0.1 meV per Yb of it. In the rougher runs, an opposed order at +2.6 meV per Yb has a gap in r²SCAN+D3 that is 0.17 eV wider than parallel spins'.", "The starting symmetry leaves electrons in a partly filled degenerate level, so strains that split it were tried too, and led to this state.", "Parallel spins gain 435 meV per Yb on leaving the crystal's symmetry, under which the electrons share a degenerate level's orbitals equally. That comes from filling some of those orbitals rather than others, together with the distortion, and mostly from the filling if the atoms hardly move.", "Spin–orbit coupling, which is left out here, splits an f shell's levels by itself, so the real crystal may have no such gain and no such distortion.", "That distortion strains the crystal by up to 0.2%, which is averaged out in the structure above.", "Band gap (r²SCAN+D3): 0.89 eV, indirect, from Γ to L. Both edges belong to the minority spin. The least direct gap within one spin is 1.06 eV, at a point near k = (0.3, 0.07, 0.07). Here k is in the reciprocal axes of the conventional cell."]}, "run_times": {"this_calculation": ["r²SCAN+D3 single point, 14 runs: from 4 s (10 atoms, 5×5×5 k-mesh, light settings) to 70 s (10 atoms, 7×7×7 k-mesh, spin-polarised) on 4 vCPUs (Intel Xeon), summing to 7.2 min.", "r²SCAN+D3 single point, 6 runs (20 atoms, spin-polarised): from 16 s (64 k-points, light settings) to 4.0 min (256 k-points) on 16 vCPUs, summing to 10 min.", "r²SCAN+D3 relaxation, 5 runs (spin-polarised): from 19 s (10 atoms, 7×7×7 k-mesh, 5 steps) to 3.6 min (20 atoms, 338 k-points, 6 steps) on 16 vCPUs (AMD EPYC), summing to 7.8 min.", "r²SCAN+D3 single point with band energies, 2 runs (10 atoms, 7×7×7 k-mesh, spin-polarised): 11 s (bands at 102 k-points) and 16 s (bands at 40 k-points) on 16 vCPUs.", "s-dftd3, D3 dispersion energies at several volumes (10 atoms): 1 s on 4 vCPUs (AMD EPYC).", "Together these used 5.5 vCPU-hours."]}}